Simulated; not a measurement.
{"formula": "GaN", "space_group": "F-43m", "property": "lattice thermal conductivity", "of": {"temperature_K": 300}, "method": {"name": "the phonons' Boltzmann equation with three-phonon, four-phonon and isotope scattering, and wave-like tunnelling between branches, on forces from r²SCAN", "program": "The DFT code, phono3py 4.13 and FourPhonon 1.3, with our own scripts for the force constants", "known_error": "In our test of r²SCAN near 300 K on 44 crystals that are bonded in three dimensions, it lay typically 13% above single crystals' measured values and 50% above polycrystals', and one in ten was off by a factor of 2."}, "notes": ["The conductivity is a mean over directions, for the perfect lattice as it is at 0 K, whether or not that survives to this temperature.", "The force constants were fitted to the forces in 76 randomly displaced supercells, with Born charges found by perturbation theory with r²SCAN.", "The strongest bonds set the cubic forces' share, which says little of a loosely held atom.", "The carriers' medians are weighted by the heat that each mode carries, and that of the free path needn't be the product of the other two. These medians follow whichever modes still carry the heat, so more scattering can raise them.", "Branches are counted from the lowest at each wavevector.", "The phonons' mesh has 9,261 wavevectors, and a listed mode's share of the heat is that of all its equivalent wavevectors together. The modes nearest Γ also stand for the longer waves that the mesh misses, so their shares, and those of the lowest frequencies, depend on the mesh.", "Tunnelling between branches is in the conductivity, and is left out of the shares of the heat and of the medians. Tunnelling isn't calculated again for any figure in grains, with one isotope or without four-phonon scattering.", "The grains' walls are taken to scatter every phonon.", "Wavevectors q are in the reciprocal axes of the conventional cell.", "The remaining notes are on the crystal's structure and ground state.", "The gap in r²SCAN is typically 20 to 30% too narrow, by our tests."], "structure": {"cell": {"a": 4.498}, "sites": [["Ga", "4a", 0, 0, 0], ["N", "4c", 0.25, 0.25, 0.25]], "relaxed_in": "r²SCAN", "starting_structure": "a calculated one from the Open Quantum Materials Database"}, "values": {"conductivity_W_per_m_K": 220, "isotopically_pure_conductivity_W_per_m_K": 320, "conductivity_in_100_nm_grains_W_per_m_K": 67, "lattice_thermal_diffusivity_mm2_per_s": 88, "isochoric_heat_capacity_MJ_per_m3_K": 2.56, "heat_carriers": {"median_free_path_nm": 290, "median_speed_km_per_s": 4.0, "median_lifetime_ps": 50, "percent_of_heat_capacity_that_carries_half_the_heat": 3.7}, "frequency_below_which_heat_is_carried_cm-1": {"50%": 146, "90%": 229}, "percent_of_heat_by_frequency_cm-1": {"0 to 25": 4, "25 to 50": 10, "50 to 75": 11, "75 to 100": 11, "100 to 125": 7, "125 to 150": 8, "150 to 175": 12, "175 to 200": 13, "200 to 225": 13, "225 to 250": 6, "over 250": 5}, "percent_of_heat_by_branch": {"1": 26, "2": 38, "3": 35, "4": 0, "5": 1, "6": 0}, "modes_that_carry_the_most_heat": [{"branch": 3, "at": "q = (2/21, 0, 0)", "equivalent_wavevectors": 6, "frequency_cm-1": 49, "speed_km_per_s": 6.9, "lifetime_ps": 860, "percent_of_heat": 3.6}, {"branch": 3, "at": "q = (1/21, 1/21, 1/21)", "equivalent_wavevectors": 8, "frequency_cm-1": 51, "speed_km_per_s": 8.3, "lifetime_ps": 290, "percent_of_heat": 2.6}, {"branch": 3, "at": "q = (1/7, 1/21, 1/21)", "equivalent_wavevectors": 24, "frequency_cm-1": 88, "speed_km_per_s": 7.7, "lifetime_ps": 150, "percent_of_heat": 2.3}, {"branch": 3, "at": "q = (2/21, 2/21, 0)", "equivalent_wavevectors": 12, "frequency_cm-1": 77, "speed_km_per_s": 7.5, "lifetime_ps": 240, "percent_of_heat": 1.9}, {"branch": 1, "at": "q = (2/21, 0, 0)", "equivalent_wavevectors": 6, "frequency_cm-1": 34, "speed_km_per_s": 4.8, "lifetime_ps": 920, "percent_of_heat": 1.9}, {"branch": 2, "at": "q = (2/21, 0, 0)", "equivalent_wavevectors": 6, "frequency_cm-1": 34, "speed_km_per_s": 4.8, "lifetime_ps": 920, "percent_of_heat": 1.9}, {"branch": 2, "at": "q = (1/7, 1/21, 1/21)", "equivalent_wavevectors": 24, "frequency_cm-1": 53, "speed_km_per_s": 4.5, "lifetime_ps": 340, "percent_of_heat": 1.9}, {"branch": 1, "at": "q = (1/21, 1/21, 1/21)", "equivalent_wavevectors": 8, "frequency_cm-1": 24, "speed_km_per_s": 3.9, "lifetime_ps": 960, "percent_of_heat": 1.8}], "heat_capacity_weighted_anharmonic_linewidth_percent_of_frequency": 0.16, "cubic_forces_at_classical_thermal_displacements_percent_of_harmonic": 15, "four_phonon_percent_of_heat_carrying_phonons_scattering": 6, "tunnelling_percent_of_conductivity": 1}, "measured": ["Measured on GaN (P63mc): thermal conductivity 220 W/(m K).", "Measured on GaN (phase not stated): thermal conductivity 2.3 W/(cm K), or 230 W/(m K) (single crystal, freestanding bulk, low dislocation density).", "Measured on GaN (P63mc): thermal conductivity 210 W/(m K) (300 K)."], "ground_state": {"method": "r²SCAN", "program": "dft", "energy_above_hull_meV_per_atom": 7, "magnetic_order": "none"}, "notes_on_the_results": {"notes": ["The conductivity would be 7% higher without four-phonon scattering, and 5% lower in the relaxation-time approximation.", "Our own correction for the longest sound waves, which phono3py's mesh samples poorly, gives 7% of the conductivity.", "A separate calculation of its harmonic spectrum, by frozen waves, found no imaginary mode at its own wavevectors.", "The remaining notes are on the crystal's structure and ground state.", "The crystal lies 7 meV per atom above another structure of this formula, one from the Materials Project in space group P6_3mc."]}, "run_times": {"this_property": ["Drawing of randomly displaced supercells: 1 s on 4 vCPUs (AMD EPYC).", "r²SCAN single point, 80 runs: from 3 s (16 atoms, 12 k-points) to 22 s (32 atoms, 12 k-points) on 4 vCPUs (AMD EPYC), summing to 12 min.", "r²SCAN DFPT permittivity and Born charges with their ground state (2 atoms, 9×9×9 k-mesh, 9×9×9 k-mesh for the density and further k-points of its own for the field's response): 8 s on 4 vCPUs (Intel Xeon Platinum 8488C).", "phono3py and FourPhonon, phonon Boltzmann transport with three-phonon scattering and randomly sampled four-phonon processes, after a fit of force constants to given forces (2 atoms, 9,261 three-phonon q-points): 1.7 min on 16 vCPUs (AMD EPYC).", "Together these used 77 vCPU-minutes."]}}